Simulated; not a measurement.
{"formula": "Ge2SeS", "space_group": "P2_1/m", "property": "infrared spectrum", "method": {"name": "r²SCAN+rVV10, from the harmonic vibrations at Γ and the Born charges, with the response to a field in r²SCAN", "program": "dft", "known_error": "In our tests of r²SCAN on 200 measured infrared and Raman lines of 41 crystals, half of the frequencies were within 1.6% and nine in ten within 7%, soft ones worst, but no intensity was compared with a measurement."}, "notes": ["By symmetry, the optical modes are 8Ag + 4Bg, seen in Raman spectra alone; and 3Au + 6Bu, seen in infrared spectra alone.", "The lines are at their harmonic, transverse frequencies. Stability away from Γ wasn't calculated. Intensities are areas, averaged over directions and for a mole of the formula as it's written. A relative one has the largest as 100, and is null where symmetry forbids the line. Brackets give the direction of the field that is absorbed. Only the main shares of the kinetic energy are given. A line with no motion named may still stretch bonds.", "The remaining notes are on the crystal's structure and ground state.", "The gap in r²SCAN+rVV10 is typically 20 to 30% too narrow, by our tests."], "caution": "Some of these results are doubtful; see the notes after them.", "structure": {"cell": {"a": 4.499, "b": 3.708, "c": 10.725, "beta": 90.54}, "sites": [["Ge", "2e", 0.1103, 0.25, 0.3669], ["Ge", "2e", 0.3631, 0.25, 0.8847], ["Se", "2e", 0.5082, 0.25, 0.6536], ["S", "2e", 0.9856, 0.25, 0.1462]], "relaxed_in": "r²SCAN+rVV10", "starting_structure": "an ordered model of a disordered alloy, made by putting other elements into a structure from the Materials Project or the Crystallography Open Database and relaxing it with the learned potential PET-OMat"}, "values": {"infrared_active_lines": 9, "strongest_line_cm-1": 218, "its_intensity_km_per_mol": 377, "total_intensity_km_per_mol": 1602, "highest_polar_longitudinal_frequency_cm-1": 317, "lines": [{"frequency_cm-1": 40, "symmetry": "Ag", "relative_intensity": null, "raman_active": true, "kinetic_energy": "Ge 57%, Se 33%"}, {"frequency_cm-1": 43, "symmetry": "Bg", "relative_intensity": null, "raman_active": true, "kinetic_energy": "Ge 57%, Se 34%"}, {"frequency_cm-1": 60, "symmetry": "Ag", "relative_intensity": null, "raman_active": true, "kinetic_energy": "Ge 59%, Se 32%"}, {"frequency_cm-1": 85, "symmetry": "Au (∥ b)", "relative_intensity": 0, "raman_active": false, "kinetic_energy": "Ge 78%, Se 15%"}, {"frequency_cm-1": 89, "symmetry": "Bg", "relative_intensity": null, "raman_active": true, "kinetic_energy": "Ge 83%"}, {"frequency_cm-1": 95, "symmetry": "Bu (⊥ b)", "relative_intensity": 5, "raman_active": false, "kinetic_energy": "Ge 62%, Se 28%"}, {"frequency_cm-1": 97, "symmetry": "Ag", "relative_intensity": null, "raman_active": true, "kinetic_energy": "Ge 72%, Se 18%"}, {"frequency_cm-1": 103, "symmetry": "Bu (⊥ b)", "relative_intensity": 5, "raman_active": false, "kinetic_energy": "Ge 67%, Se 18%"}, {"frequency_cm-1": 123, "symmetry": "Ag", "relative_intensity": null, "raman_active": true, "kinetic_energy": "Ge 67%, S 17%, Se 16%"}, {"frequency_cm-1": 175, "symmetry": "Au (∥ b)", "relative_intensity": 71, "raman_active": false, "kinetic_energy": "Se 52%, Ge 48%", "motion": "stretches Ge–Se"}, {"frequency_cm-1": 178, "symmetry": "Bg", "relative_intensity": null, "raman_active": true, "kinetic_energy": "Se 53%, Ge 46%", "motion": "stretches Ge–Se"}, {"frequency_cm-1": 183, "symmetry": "Bu (⊥ b)", "relative_intensity": 34, "raman_active": false, "kinetic_energy": "Ge 56%, Se 43%", "motion": "stretches Ge–Se"}, {"frequency_cm-1": 191, "symmetry": "Ag", "relative_intensity": null, "raman_active": true, "kinetic_energy": "Se 49%, Ge 44%", "motion": "stretches Ge–Se"}, {"frequency_cm-1": 212, "symmetry": "Bu (⊥ b)", "relative_intensity": 58, "raman_active": false, "kinetic_energy": "Ge 52%, Se 48%", "motion": "stretches Ge–Se"}, {"frequency_cm-1": 218, "symmetry": "Au (∥ b)", "relative_intensity": 100, "raman_active": false, "kinetic_energy": "S 80%, Ge 18%", "motion": "stretches Ge–S"}, {"frequency_cm-1": 218, "symmetry": "Ag", "relative_intensity": null, "raman_active": true, "kinetic_energy": "Ge 50%, Se 47%", "motion": "stretches Ge–Se"}, {"frequency_cm-1": 225, "symmetry": "Bg", "relative_intensity": null, "raman_active": true, "kinetic_energy": "S 85%", "motion": "stretches Ge–S"}, {"frequency_cm-1": 248, "symmetry": "Bu (⊥ b)", "relative_intensity": 63, "raman_active": false, "kinetic_energy": "S 72%, Ge 26%", "motion": "stretches Ge–S"}, {"frequency_cm-1": 271, "symmetry": "Ag", "relative_intensity": null, "raman_active": true, "kinetic_energy": "S 71%, Ge 26%", "motion": "stretches Ge–S"}, {"frequency_cm-1": 282, "symmetry": "Bu (⊥ b)", "relative_intensity": 88, "raman_active": false, "kinetic_energy": "S 75%, Ge 24%", "motion": "stretches Ge–S"}, {"frequency_cm-1": 313, "symmetry": "Ag", "relative_intensity": null, "raman_active": true, "kinetic_energy": "S 74%, Ge 24%", "motion": "stretches Ge–S"}]}, "ground_state": {"method": "r²SCAN+rVV10", "program": "dft", "energy_above_hull_meV_per_atom": 30, "magnetic_order": "none"}, "notes_on_the_results": {"notes": ["The second strongest line, at 282 cm⁻¹, is 88% as strong as the strongest, so a small error could make them change places.", "The Born charges, as means over directions and each element's atoms, are 2.66 for Ge, −2.56 for Se and −2.76 for S."]}, "run_times": {"this_property": ["r²SCAN+rVV10 finite-difference Γ-point phonons with their ground state (8 atoms, 120 k-points): 41 s on 16 vCPUs (AMD EPYC).", "r²SCAN DFPT permittivity and Born charges with their ground state (8 atoms, 120 k-points, 360-point k-mesh for the density and further k-points of its own for the field's response): 80 s on 16 vCPUs (AMD EPYC).", "Together these used 32 vCPU-minutes."]}}